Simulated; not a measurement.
{"formula": "Hf2Zr3Al", "space_group": "Pmc2_1", "property": "optical response and colour of a metal", "method": {"name": "r²SCAN", "program": "dft", "known_error": "In our tests on 21 metals, its reflectance near 633 nm missed the measured one by 4 percentage points in the median, but by 19 to 28 in copper, TiN and AuAl₂, and in an earlier test by 38 in VN."}, "notes": ["The spectrum is that of independent particles, without local fields or spin–orbit coupling. The free electrons' damping isn't calculated, but taken as 0.1 eV. The transitions between bands are smeared by 0.1 eV, and their lifetimes, which would smooth peaks and dips, are left out.", "A reflectance is a flat surface's at normal incidence, and the colour is that of its mirror reflection in daylight. They and ε are means over polarisations. The film is free-standing and has that mean ε, and the sunlight is AM1.5G. The sphere is far smaller than the wavelength, and a value for a range is a mean over photon energy.", "The lowest plasmon is taken as the first energy at which ε₁ rises through zero with an ε₂ under 2, or under 5 if that zero is sharp. The strongest peak of energy loss can lie far higher. Over 8 eV ε₁ often grazes zero, so the plasmon can be many eV wide, and another zero could have counted. Its energy hasn't been tested against measurement."], "structure": {"cell": {"a": 5.061, "b": 9.35, "c": 5.53}, "sites": [["Hf", "2a", 0, 0.0866, 0], ["Hf", "2b", 0.5, 0.2639, 0.1427], ["Zr", "2a", 0, 0.2478, 0.4989], ["Zr", "2a", 0, 0.4343, 0.9329], ["Zr", "2b", 0.5, 0.0854, 0.6677], ["Al", "2b", 0.5, 0.4171, 0.6267]], "relaxed_in": "r²SCAN", "starting_structure": "a calculated one from the Alexandria database"}, "values": {"unscreened_plasma_energy_of_free_electrons_eV": 2.3, "least_unscreened_plasma_energy_over_polarisations_eV": 2.06, "polarisation_of_plasmon_and_onset": "along c", "lowest_plasmon_eV": 16.31, "interband_onset_eV": null, "reflectance_percent": {"450 nm": 58, "550 nm": 58, "633 nm": 59, "650 nm": 59}, "permittivity_at_633_nm": {"ε1": -0.63, "ε2": 26}, "interband_ε2": {"0.5 eV": 59, "0.75 eV": 52, "1 eV": 46, "1.25 eV": 42, "1.5 eV": 35, "2 eV": 26, "3 eV": 16, "5 eV": 7.6}, "plasmonic_quality_−ε1/ε2_at_633_nm": 0.02, "colour_CIELAB": {"L*": 81, "a*": 0, "b*": 0, "C*": 0}, "sunlight_absorbed_by_an_opaque_piece_percent": 39, "daylight_through_a_10_nm_film_percent": 17, "width_of_hyperbolic_range_eV": 0.0, "absorption_of_a_small_sphere_in_water_um2_per_um3": {"400 to 700 nm": 13, "700 to 1350 nm": 3.7}, "mean_interband_ε2_from_800_to_2500_nm": 46}, "ground_state": {"method": "r²SCAN", "program": "dft", "energy_above_hull_meV_per_atom": 84, "magnetic_order": "none"}, "notes_on_the_results": {"notes": ["The free electrons' plasma energy is 2.30 eV (2.2 along a, 2.1 along b and 2.6 along c). The plasmon is given for light polarised along c, where the crystal conducts best. That polarisation's ε₁ first rises through zero at 0.43 eV, but with an ε₂ of 65 that is too damped to count as a plasmon. The lowest zero that is sharp, or has little loss, is the plasmon at 16.31 eV.", "For light polarised along c, the ε₂ of the transitions between bands is already over 1 at 0.3 eV, the lowest energy that is looked at, so no onset is given. A clear window, in which it stays under 1 just above the plasmon, is looked for only where the plasmon lies under 5 eV.", "At 633 nm, by axis, ε is −4.3 + 27i along a, 0.41 + 26i along b and 2.0 + 26i along c. Depending on the polarisation, it reflects 61% along a, 57% along b and 57% along c, a contrast of 5 points by the unrounded values.", "The absorption of a small sphere of it in water has no strong, clear peak between 0.5 and 5 eV, but rises to 70 μm² per μm³ by 5 eV. The sphere's plasmon needs ε₁ near −3.5 and a small ε₂.", "From 1.39 eV to 2.23 eV, ε₁ is negative for one polarisation and positive for another, and that is the widest of several such stretches. But to count as hyperbolic it has to be larger in size than ε₂ in both, and no such range is 0.05 eV wide. Within that stretch it comes nearest at 1.72 eV, where ε is −3.1 + 32i along a, −0.96 + 31i along b and 2.8 + 29i along c."]}, "run_times": {"this_property": ["r²SCAN single point with independent-particle optics (12 atoms, 252 k-points, 126-point k-mesh for the optics, 219 bands, k·p interpolation between the k-points): 2.5 min on 4 vCPUs (Intel Xeon)."]}}